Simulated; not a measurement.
{"formula": "BaCuSeF", "space_group": "P4/nmm", "property": "the gap and the moments in HISS, a hybrid with two range separations", "method": {"name": "a middle-range hybrid, starting from the crystal as relaxed in r²SCAN", "program": "dft", "run_in": "HISS", "in_general": "HISS has exact exchange only at middle range (Lucero et al., 2012). Spin–orbit coupling and zero-point motion are left out. Allowing for those, in our tests it usually beat HSE06 in main-group semiconductors above 1.5 eV (tetrahedral ones mostly within 0.3), copper and silver halides, and wide-gap ionic crystals, though there it stays too narrow. Narrower gaps were too wide, and transition-metal oxides' by up to 3 eV. The DFT code gives the levels and the moments, and our own scripts find the band edges among them.", "caveats": ["The authors of HISS fitted its three parameters partly to the band gaps of a small set of solids, and this crystal may have been among them."]}, "notes": ["The DFT code calculated the crystal as relaxed in r²SCAN, with no atom moved, in HISS, which has exact exchange only at middle range, on PBE: at most 36%, where two electrons are 0.8 Å apart, and none where they meet or are far apart."], "structure": {"origin_choice": 2, "cell": {"a": 4.221, "c": 9.17}, "sites": [["Ba", "2c", 0.25, 0.25, 0.3288], ["Cu", "2a", 0.75, 0.25, 0], ["Se", "2c", 0.25, 0.25, 0.8483], ["F", "2b", 0.75, 0.25, 0.5]], "relaxed_in": "r²SCAN", "starting_structure": "a calculated one from the Materials Project"}, "values": {"band_gap_by_HISS_in_eV": 2.95, "excess_of_the_least_direct_gap_over_the_band_gap_by_HISS_in_eV": 0}, "notes_on_the_results": {"notes": ["Band gap (HISS): 2.95 eV, direct, at Γ. r²SCAN's own gap is 1.73 eV, and direct."]}, "run_times": {"this_calculation": ["HISS single point (8 atoms, 64 k-points): 29 s on 16 vCPUs (AMD EPYC)."]}}